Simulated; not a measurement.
{"formula": "LiGaF4", "space_group": "Cmmm", "property": "spin–orbit splittings at the band edges", "method": {"name": "r²SCAN with spin–orbit coupling", "program": "dft", "known_error": "In our tests on 11 semiconductors with no atom heavier than tellurium, r²SCAN's split-off energies were typically 5% under the measured ones (in Carrier and Wei, arXiv:cond-mat/0403409), while its gaps are usually too narrow, and its spin splittings have had only one test against measurement (Sakano et al., arXiv:1205.3005)."}, "notes": ["The bands, and so the gap, were made self-consistent with spin–orbit coupling, with no atom moved.", "The crystal has an inversion, which with time reversal keeps every level twofold, so no band's spins are split.", "The remaining notes are on the crystal's structure and ground state.", "The gap of a halide in r²SCAN is typically 25 to 35% too narrow, by our tests."], "values": {"r²SCAN_gap_without_the_coupling_eV": 6.62, "r²SCAN_gap_with_the_coupling_eV": 6.62, "valence_top_at": "Γ", "conduction_bottom_at": "Γ", "valence_spin_splitting_meV": 0, "valence_spin_splitting_coefficient_α_eV_Å": 0, "conduction_spin_splitting_meV": 0, "conduction_spin_splitting_coefficient_α_eV_Å": 0}, "structure": {"cell": {"a": 6.279, "b": 6.667, "c": 2.981}, "sites": [["Li", "2a", 0, 0, 0], ["Ga", "2c", 0.5, 0, 0.5], ["F", "4h", 0.2085, 0, 0.5], ["F", "4i", 0, 0.3125, 0]], "relaxed_in": "r²SCAN", "starting_structure": "a calculated one, made by putting other elements into a structure from the Materials Project or the Crystallography Open Database and relaxing it with the learned potential PET-OMat"}, "ground_state": {"method": "r²SCAN", "program": "dft", "energy_above_hull_meV_per_atom": 8, "magnetic_order": "none"}, "notes_on_the_results": {"notes": ["Without the coupling, neither edge is a threefold level that lies clear of the other bands, so no split-off energy is given.", "The remaining notes are on the crystal's structure and ground state.", "The crystal lies 8 meV per atom above another structure of this formula, one built by analogy with a form of LiCuF₄, in space group P2_1/c."]}, "run_times": {"this_property": ["r²SCAN+SOC single point with band energies (6 atoms, 144 k-points, with a search for the band edges over many further k-points): 6 s on 16 vCPUs (Intel Xeon)."]}}